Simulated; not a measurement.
{"formula": "HfZr3Al8", "space_group": "P3m1", "property": "relaxed structure and formation energy", "method": {"name": "r²SCAN", "program": "dft", "known_error": "On alloys and other crystals with few anions or none in our tests, it missed measured formation enthalpies by 0.05 eV per atom and volumes by 1.5% on average. Its competing phases and elements may have used any of our builds. Put on one zero, their energies agreed within 0.13 meV per atom in nine of ten, but about one magnetic run in fifty ended in another state."}, "notes": ["A learned potential took the relaxation's first steps, and DFT finished it. No distortion of lower symmetry was looked for, except any that an order of spins or orbitals brings, so the crystal may be unstable against one.", "The values with spin–orbit coupling rest on a further run, with no atom moved. All the others leave it out.", "The hull is built from a list of measured and predicted phases of these elements, in the same method. Most of those were relaxed by a learned potential and then loosely by DFT, which in a few left the potential's cell as it was.", "In our tests the cohesive energies of 22 transition metals missed by 0.4 eV per atom on average, and a compound carries its elements' errors in proportion.", "The states at the Fermi level are averaged over about 0.1 eV.", "A label such as Zr1 counts that element's sites, in the structure's order.", "The formation energy is relative to hcp Hf, ω-Zr (lower in r²SCAN than its usual form) and fcc Al.", "Our list of phases has no other structure of this formula, so none was compared."], "values": {"formation_energy_eV_per_atom": -0.582, "energy_above_hull_meV_per_atom": 1, "cohesive_energy_eV_per_atom": 4.93, "band_gap_eV": 0.0, "states_at_fermi_level_per_eV_per_atom": 0.29, "unenhanced_sommerfeld_coefficient_mJ_per_K2_per_mol_of_atoms": 0.69, "density_g_per_cm3": 5.3, "volume_Å3_per_atom": 17.45, "magnetic_order": "none", "formation_energy_with_spin_orbit_eV_per_atom": -0.583, "band_gap_with_spin_orbit_eV": 0.0, "states_at_fermi_level_with_spin_orbit_per_eV_per_atom": 0.29, "dimensions_of_bonding": 3, "is_polar": true, "nearest_neighbours_Å": {"Al–Al": 2.57, "Hf–Al": 3.09, "Zr–Al": 3.09}, "neighbours": {"Hf": "12 Al (9 at 3.09 and 3 at 3.11 Å) and 4 Zr (1 at 3.23 and 3 at 3.24 Å)", "Zr1": "12 Al (9 at 3.09 and 3 at 3.13 Å), 1 Hf at 3.23 Å and 3 Zr at 3.24 Å", "Zr2": "12 Al (3 at 3.09, 6 at 3.10 and 3 at 3.12 Å) and 4 Zr at 3.24 Å", "Zr3": "12 Al (9 at 3.09 and 3 at 3.10 Å), 3 Hf at 3.24 Å and 1 Zr at 3.24 Å", "Al1": "6 Al at 2.68 Å and 6 Zr at 3.09 Å [icosahedron]", "Al2": "6 Al (3 at 2.67 and 3 at 2.68 Å), 3 Hf at 3.09 Å and 3 Zr at 3.09 Å [icosahedron]", "Al3": "6 Al at 2.57 to 2.70 Å, 2 Hf at 3.09 Å and 4 Zr (2 at 3.09, 1 at 3.10 and 1 at 3.12 Å) [icosahedron]", "Al4": "6 Al (2 at 2.57, 2 at 2.68 and 2 at 2.70 Å), 5 Zr (2 at 3.09, 2 at 3.10 and 1 at 3.13 Å) and 1 Hf at 3.11 Å [icosahedron]"}, "lowest_mixture_of_other_formulas": [{"formula": "ZrAl2", "space_group": "P6_3/mmc", "share_of_atoms": 0.75, "formation_energy_eV_per_atom": -0.607, "structure_is_from": "the Materials Project"}, {"formula": "HfAl2", "space_group": "P6_3/mmc", "share_of_atoms": 0.25, "formation_energy_eV_per_atom": -0.512, "structure_is_from": "the Materials Project"}], "energy_above_that_mixture_meV_per_atom": 1}, "structure": {"cell": {"a": 5.27, "c": 8.71}, "sites": [["Hf", "1a", 0, 0, 0], ["Zr", "1a", 0, 0, 0.3705], ["Zr", "1b", "1/3", "2/3", 0.4999], ["Zr", "1b", "1/3", "2/3", 0.872], ["Al", "1c", "2/3", "1/3", 0.4354], ["Al", "1c", "2/3", "1/3", 0.936], ["Al", "3d", 0.4958, 0.5042, 0.1848], ["Al", "3d", 0.8374, 0.1626, 0.6863]], "relaxed_in": "r²SCAN", "before_relaxation": {"source": "a calculated one from the Alexandria database", "space_group": "P3m1", "cell": {"a": 5.286, "c": 8.752}, "sites": [["Hf", "1a", 0, 0, 0], ["Zr", "1a", 0, 0, 0.3681], ["Zr", "1b", "1/3", "2/3", 0.4997], ["Zr", "1b", "1/3", "2/3", 0.8698], ["Al", "1c", "2/3", "1/3", 0.4344], ["Al", "1c", "2/3", "1/3", 0.9349], ["Al", "3d", 0.4958, 0.5042, 0.1838], ["Al", "3d", 0.8375, 0.1625, 0.6849]]}}, "notes_on_the_results": {"notes": ["The relaxed crystal is itself among the listed phases, one from Alexandria.", "No lower state came from starting with parallel or opposed spins."]}, "run_times": {"relaxation_and_ground_state": ["The learned potential PET-MAD, first guess at the structure, which DFT may not use (12 atoms): 11 s on 4 vCPUs (AMD EPYC).", "r²SCAN single point, 9 runs (12 atoms): from 12 s (196 k-points, light settings) to 24 s (196 k-points, spin-polarised, light settings) on 4 vCPUs (AMD EPYC), summing to 3.1 min.", "r²SCAN single point, 2 runs (24 atoms, 98 k-points, spin-polarised, light settings): 18 to 21 s each on 16 vCPUs (AMD EPYC).", "r²SCAN relaxation (12 atoms, 240 k-points, 5 steps): 11 s on 16 vCPUs (AMD EPYC).", "r²SCAN single point with band energies (12 atoms, 288 k-points, bands at 173 k-points): 18 s on 16 vCPUs (AMD EPYC).", "r²SCAN single point with density of states (12 atoms, 144 k-points, 1,152-point k-mesh for the density of states): 10 s on 16 vCPUs (AMD EPYC).", "r²SCAN+SOC single point with density of states (12 atoms, 144 k-points, 1,152-point k-mesh for the density of states): 40 s on 16 vCPUs (AMD EPYC).", "Together these used 45 vCPU-minutes."]}}